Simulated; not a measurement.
{"material": "amorphous Si₂₉Ag₈S₆₃", "nominal_atomic_percent": {"Ag": 8.0, "S": 63.0, "Si": 29.0}, "how_its_cells_were_made": "The learned potential PET-MAD-S 1.6 cooled 6 melts of about 100 atoms (starting temperature 1700 to 2000 K) at 19 to 22 K/ps, under 1 GPa and with its pressure corrected to DFT's, to 45% of their starting temperature, and then to 300 K in a few ps. VASP, in r²SCAN+rVV10 without spin, then relaxed each glass's atoms and volume at 0 K. The melts were cooled under a load, which was chosen to bring six trial glasses near their measured densities. So fast a quench leaves more disorder than a real glass has, and the composition may really crystallise or unmix.", "cell": "Number 6 of 6. One cell's values scatter about the glass's.", "atoms_in_the_cell": {"Ag": 8, "S": 63, "Si": 29}, "structure": {"method": "A learned potential's quench, last relaxed in r²SCAN+rVV10 by our DFT code.", "cubic_cell_side_angstrom": 13.253, "positions_angstrom": {"Ag": [[0.7, 9.54, 10.74], [4.21, 10.08, 7.15], [3.96, 3.05, 8.54], [10.07, 9.17, 8.69], [0.83, 7.14, 1.52], [0.08, 11.19, 8.21], [1.96, 13.11, 7.38], [12.6, 5.46, 13.07]], "S": [[3.87, 12.11, 0.09], [9.14, 5.74, 5.36], [8.92, 12.05, 11.04], [5.17, 8.31, 1.26], [1.65, 11.77, 9.89], [4.18, 0.98, 7.24], [9.06, 3.99, 8.32], [6.3, 5.98, 7.38], [1.97, 12.29, 2.64], [3.47, 8.95, 11.56], [0.97, 1.77, 9.2], [9.19, 0.98, 0.74], [12.17, 10.64, 3.07], [13.18, 0.04, 5.6], [11.79, 0.24, 10.32], [0.47, 9.75, 0.34], [3.61, 4.22, 5.97], [8.24, 8.94, 6.88], [0.1, 7.61, 5.06], [11.71, 6.15, 2.05], [3.25, 2.54, 0.9], [4.7, 11.85, 9.59], [5.3, 8.55, 8.86], [6.62, 10.17, 12.05], [5.87, 6.33, 11.64], [5.2, 12.25, 4.6], [6.67, 8.46, 4.16], [0.78, 3.55, 12.27], [8.55, 13.25, 4.31], [2.85, 5.95, 0.09], [9.19, 2.36, 11.02], [7.6, 0.66, 8.38], [8.5, 7.77, 9.98], [12.94, 7.21, 11.3], [8.97, 3.31, 2.88], [10.11, 9.0, 0.58], [0.08, 3.61, 5.76], [2.8, 4.74, 10.03], [8.3, 6.46, 1.68], [3.59, 1.7, 11.1], [12.55, 1.63, 2.88], [12.67, 4.51, 9.06], [7.1, 3.97, 0.21], [0.97, 0.27, 12.78], [2.25, 8.94, 2.87], [1.09, 7.87, 8.36], [2.65, 1.64, 4.16], [5.96, 1.5, 2.42], [3.71, 7.55, 5.48], [11.65, 10.11, 6.95], [6.07, 3.57, 9.93], [6.37, 0.55, 12.09], [2.03, 10.42, 6.08], [5.56, 5.3, 3.29], [7.0, 2.95, 5.72], [6.18, 11.58, 6.31], [11.42, 9.92, 10.65], [11.3, 6.93, 7.85], [10.39, 2.24, 5.91], [2.03, 5.1, 3.3], [10.13, 8.55, 4.06], [7.07, 11.48, 1.67], [11.37, 12.18, 0.19]], "Si": [[8.48, 0.62, 12.02], [3.04, 0.84, 12.9], [0.88, 10.47, 2.33], [0.63, 0.21, 10.67], [4.36, 7.28, 12.78], [7.86, 4.67, 6.7], [6.42, 7.13, 2.52], [5.16, 9.95, 10.54], [5.98, 11.97, 13.12], [3.77, 5.7, 4.4], [7.85, 2.57, 9.4], [3.19, 3.69, 12.2], [10.99, 11.84, 11.37], [1.95, 8.66, 4.99], [5.68, 13.02, 7.96], [12.88, 6.6, 9.33], [10.12, 7.52, 2.16], [0.9, 0.5, 3.73], [8.46, 7.74, 5.07], [11.73, 10.27, 0.99], [6.75, 12.96, 3.21], [5.53, 4.21, 11.99], [0.98, 3.69, 10.19], [7.22, 7.7, 8.36], [12.26, 1.93, 4.98], [8.67, 2.12, 4.61], [1.97, 3.55, 4.78], [12.72, 8.27, 6.98], [7.68, 2.33, 1.44]]}}, "density": {"method": "The volume that VASP's r²SCAN+rVV10 gave after the learned potential's quench.", "known_error": "It was about 4% under the measured density in 32 chalcogenide glasses and films.", "g_per_cm3": 2.64}, "thermal_conductivity": {"method": "Calculated by the harmonic theory of Allen and Feldman, in r²SCAN+rVV10 without spin, by our plane-wave PAW DFT code. That relaxed the cell's atoms again at its volume, to 0.003 eV/Å, and found its force constants by perturbation theory, at 420 eV and Γ. They were interpolated to 4×4×4 wavevectors. The long-ranged forces of the Born charges are left out in this cell, where the filled and empty levels at that k-point, which may be a defect's, lie within 0.5 eV, and the levels there are smeared by 0.05 eV. A mode's diffusivity sums its couplings to the others by the heat flux, and we gave that sum's delta function a Gaussian's standard deviation of 0.76 meV, which is four spacings of the lower half of the modes. The modes have Bose–Einstein statistics, and the structure is frozen at every temperature. Anharmonicity, the long free paths of sound waves, any electrons' heat and a film's interfaces are left out.", "known_error": "It usually reads low, and it failed its check on changes. For about 35 chalcogenide glasses and films at room temperature, it gave a median of about 0.75 of the measured value, and 0.6 to 1.15 for eight in ten. Most bulk selenides read about 0.7, as did Ge₂Sb₂Te₅, the best-measured film, while one laboratory's films and two Te-rich glasses mostly read high. It followed the changes among bulk Ge–Ga–Se glasses, but among like tellurides it did worse than assuming none. Other temperatures are unchecked, and many such glasses soften or crystallise below 600 K.", "at_300_k_w_per_m_k": 0.339, "along_x_y_and_z_at_300_k_w_per_m_k": [0.306, 0.355, 0.355], "by_temperature_w_per_m_k": {"100 K": 0.242, "150 K": 0.288, "200 K": 0.313, "250 K": 0.329, "300 K": 0.339, "400 K": 0.35, "500 K": 0.356, "600 K": 0.359}}, "run_times": ["r²SCAN+rVV10 relaxation, perturbation theory and Allen–Feldman sums in our DFT code (100 atoms): 509 s on 16 vCPUs (AMD EPYC)."]}